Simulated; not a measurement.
{"formula": "Tc2O3Cl4", "space_group": "C2/m", "property": "one free layer's structure and bands, and the energy to peel it off the crystal", "method": {"name": "r²SCAN+rVV10", "program": "dft", "known_error": "Layers with moments or a Hubbard U are all but untested against measurement, and in our tests of r²SCAN+rVV10 on others its exfoliation energies lay within the wide scatter of measurements for three crystals and 35% under the one measurement for a fourth, and of gapless layers only graphene has been compared, whose work function it put 0.3 eV too low."}, "notes": ["The layer's values leave out spin–orbit coupling.", "The free layer keeps the order of spins that it has within the crystal, and no other was tried.", "Without a Hubbard U, r²SCAN can turn an insulating oxide or halide with moments into a metal, so the real layer may have a gap.", "The shortest contact between the crystal's layers is Cl–Cl.", "The layer was relaxed with about 14 Å of vacuum between its images, keeping its symmetry, and wasn't tested for distortions or unstable vibrations. Its cell is converged to about 0.3% by its stress, with any steps made between relaxations in fixed cells.", "The space group and the ground state are the bulk crystal's, as are the sizes of the errors in the later notes, though their warnings about the method hold for the layer too.", "The remaining notes are on the crystal's structure and ground state.", "Without a U, r²SCAN+rVV10 can turn an insulating oxide or halide with moments into a metal.", "r²SCAN+rVV10 can give a metal moments that are too large, or that the real one lacks, and can choose the wrong order."], "structure": {"free_layer": {"layer_group_in_its_standard_setting": "p2/m11", "cell": {"a": 3.696, "b": 6.691, "gamma": 90.0}, "columns": ["element", "x", "y", "height_Å", "moment_within_its_sphere_μB"], "atoms": [["Tc", 0.0, 0.2518, -0.754, -0.69], ["Tc", 0.0, 0.7481, 0.754, 0.69], ["O", 0.5, 0.2387, -0.72, 0.04], ["O", 0.0, 0.5, 0.0, 0.0], ["O", 0.5, 0.7613, 0.72, -0.04], ["Cl", 0.0, 0.3538, -2.914, -0.13], ["Cl", 0.0, 0.9023, -1.499, 0.01], ["Cl", 0.0, 0.0977, 1.499, -0.01], ["Cl", 0.0, 0.6462, 2.914, 0.13]], "relaxed_in": "r²SCAN+rVV10"}, "bulk_crystal": {"cell": {"a": 15.019, "b": 3.696, "c": 6.659, "beta": 99.85}, "sites": [["Tc", "4i", 0.0519, 0, 0.2683], ["O", "2a", 0, 0, 0], ["O", "4i", 0.4503, 0, 0.7195], ["Cl", "4i", 0.1008, 0, 0.6386], ["Cl", "4i", 0.1979, 0, 0.2213]], "relaxed_in": "r²SCAN+rVV10", "starting_structure": "a guess, made by putting other elements into another crystal's structure, and relaxing or resizing it with learned potentials"}}, "values": {"exfoliation_energy_meV_per_Å2": 13.0, "exfoliation_energy_meV_per_atom": 35, "layer_band_gap_eV": 0.0, "layer_states_at_fermi_level_per_eV_per_atom": 0.11, "layer_work_function_eV": 6.74, "layer_magnetic_order": "antiferromagnetic", "layer_thickness_between_outermost_nuclei_Å": 5.83, "layer_strain_when_freed_percent": {"least": 0.0, "greatest": 0.5}, "layer_spacing_in_the_crystal_Å": 7.4, "shortest_contact_between_layers_Å": 3.53}, "ground_state": {"method": "r²SCAN+rVV10", "program": "dft", "energy_above_hull_meV_per_atom": 0, "magnetic_order": "antiferromagnetic"}, "run_times": {"this_property": ["r²SCAN+rVV10 single point, 5 runs (9 atoms, spin-polarised): from 14 s (135 k-points, cell with vacuum) to 3.0 min (1,215 k-points) on 16 vCPUs, summing to 5.7 min.", "r²SCAN+rVV10 relaxation in a fixed cell, 4 runs (9 atoms, 135 k-points, spin-polarised, cell with vacuum): from 19 s to 29 s (both of those: 5 steps) on 16 vCPUs (AMD EPYC), summing to 94 s.", "r²SCAN+rVV10 single point with band energies (9 atoms, 135 k-points, bands at 164 k-points, spin-polarised, cell with vacuum): 72 s on 16 vCPUs (Intel Xeon).", "Together these used 2.2 vCPU-hours."]}}